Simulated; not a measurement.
{"formula": "ReB2", "space_group": "P6_3/mmc", "property": "the elastic constants, and the bulk, shear and Young's moduli", "method": {"name": "small strains, starting from the crystal as relaxed in PBE", "program": "our DFT code", "run_in": "PBE", "as_run": ["Our DFT code strained the relaxed crystal, in PBE."], "in_general": "The cell is strained slightly along each independent direction, its atoms are relaxed, and the elastic constants are read from the stresses, in the ground state's own method and magnetic order. The moduli are Hill's means for a dense polycrystal at 0 K. They say how a perfect crystal gives at first, and nothing of when it yields or breaks. Our DFT code, VASP or ABINIT gives the forces and stresses, and our own scripts fit the constants to them. Outside our DFT code they also relax the atoms, and they correct VASP's stress for its cutoff."}, "notes": ["Our DFT code strained the relaxed crystal, in PBE."], "values": {"bulk_modulus_in_GPa": 340, "shear_modulus_in_GPa": 274, "Young's_modulus_in_GPa": 647}, "structure": {"cell": {"a": 2.911, "c": 7.494}, "sites": [["Re", "2c", "1/3", "2/3", 0.25], ["B", "4f", "1/3", "2/3", 0.5477]], "relaxed_in": "PBE", "starting_structure": "a measured one from the Crystallography Open Database"}, "notes_on_the_results": {"notes": ["Elastic constants in GPa (atoms relaxed under strains of about 2%, x along a and y in the plane of a and b): C₁₁ = 638, C₁₂ = 158, C₁₃ = 124, C₃₃ = 1019, C₄₄ = 262.", "A polycrystal, by Hill's mean: bulk modulus 340 GPa, shear modulus 274 GPa, Young's modulus 647 GPa, Poisson's ratio 0.18."]}, "run_times": {"this_calculation": ["Our DFT code, PBE relaxation in a fixed cell for the elastic constants, 4 runs (6 atoms, 4,761 k-points): from 5 s (3 steps) to 49 s (4 steps) on 16 vCPUs, summing to 74 s."]}}